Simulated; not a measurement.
{"formula": "NiBi3", "space_group": "P2_1/m", "property": "plasma frequency and Fermi velocity", "method": {"name": "r²SCAN+rVV10", "program": "The DFT code and BoltzTraP2 26.3.1", "known_error": "In our tests on 28 metals, its plasma frequencies missed the measured ones by 13% in the median and were mostly too high, most of all in the magnets Fe and FeSn, at 1.7 and 2.6 times the measured."}, "notes": ["BoltzTraP2 interpolated the bands from 5569 irreducible k-points. The sums over the Fermi surface are at 300 K, without spin–orbit coupling. The plasma frequency is Drude's, unscreened. All electrons are taken to have one mean free path λ, which isn't calculated. Correlations that make electrons heavier are left out."], "caution": "The crystal's structure or ground state is in some doubt; see the notes after the results.", "values": {"plasma_frequency_eV": 5.19, "rms_fermi_velocity_1e5_m_per_s": 7.86, "resistivity_times_mean_free_path_1e-16_ohm_m2": 15.2, "lowest_plasma_frequency_eV": 3.56, "highest_plasma_frequency_eV": 6.59, "resistivity_times_mean_free_path_along_best_axis_1e-16_ohm_m2": 9.56, "resistivity_times_mean_free_path_along_worst_axis_1e-16_ohm_m2": 30.9}, "structure": {"cell": {"a": 6.74, "b": 3.435, "c": 9.505, "beta": 108.14}, "sites": [["Ni", "2e", 0.2274, 0.25, 0.1792], ["Bi", "2e", 0.4381, 0.25, 0.7059], ["Bi", "2e", 0.81, 0.25, 0.0454], ["Bi", "2e", 0.844, 0.25, 0.6186]], "relaxed_in": "r²SCAN+rVV10", "starting_structure": "a calculated one from the Alexandria database"}, "ground_state": {"method": "r²SCAN+rVV10", "program": "dft", "energy_above_hull_meV_per_atom": 74, "magnetic_order": "none"}, "notes_on_the_results": {"notes": ["The plasma frequency is 6.59 eV along b, 4.98 at 3° from [101] and 3.56 at 20° from a, with a root mean square of 5.19. On their own k-mesh, these sums have 0.44 states per eV and atom at the Fermi level.", "The resistivity times λ is 9.56 × 10⁻¹⁶ Ω m² along b, 16.7 along [101] and 30.9 at 20° from [10−1], with a harmonic mean of 15.2.", "The remaining notes are on the crystal's structure and ground state.", "Another structure of this formula, one from the Materials Project in space group Pnma, lies 60 meV per atom below the crystal."]}, "run_times": {"this_property": ["r²SCAN+rVV10 single point with band energies, 13 runs (8 atoms, 216 k-points): from 10 s (bands at 320 k-points) to 62 s (bands at 1,392 k-points) on 16 vCPUs, summing to 6.4 min.", "BoltzTraP2, band interpolation and Boltzmann transport, 4 runs (8 atoms): from 7 s (6 bands, 100 irreducible k-points) to 23 s (7 bands, 1,988 irreducible k-points) on 4 vCPUs (AMD EPYC), summing to 52 s.", "BoltzTraP2, band interpolation and Boltzmann transport (8 atoms, 7 bands, 5,569 irreducible k-points): 84 s on 32 vCPUs (AMD EPYC).", "Together these used 2.5 vCPU-hours."]}}